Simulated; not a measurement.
{"formula": "Y2Ag2TeSe3", "space_group": "Cm", "property": "band gap", "method": {"name": "HSE06, without phonons or spin–orbit coupling, but for the values that name the coupling", "program": "dft", "known_error": "In our tests on 80 compounds of Cu or Ag, HSE06 missed the measured gap by 0.35 eV on average, and was usually too narrow."}, "notes": ["The change that spin–orbit coupling makes to the gap is from HSE06 made self-consistent with it."], "values": {"band_gap_eV": 1.51, "gap_type": "direct", "valence_top_at": "Γ", "conduction_bottom_at": "Γ", "least_direct_gap_eV": 1.51, "band_gap_with_spin_orbit_eV": 1.47, "least_direct_gap_with_spin_orbit_eV": 1.47}, "structure": {"cell": {"a": 9.904, "b": 9.467, "c": 4.334, "beta": 90.99}, "sites": [["Ag", "4b", 0, 0.2491, 0], ["Y", "2a", 0.2572, 0, 0.236], ["Y", "2a", 0.7337, 0, 0.8144], ["Te", "2a", 0.9522, 0, 0.3224], ["Se", "2a", 0.5438, 0, 0.2957], ["Se", "4b", 0.2483, 0.2007, 0.7461]], "relaxed_in": "r²SCAN+rVV10", "starting_structure": "a calculated one from the Open Quantum Materials Database"}, "ground_state": {"method": "r²SCAN+rVV10", "program": "dft", "energy_above_hull_meV_per_atom": 65, "band_gap_eV": 1.08, "band_gap_with_spin_orbit_eV": 1.05, "magnetic_order": "none"}, "run_times": {"this_property": ["HSE06 single point with band energies (8 atoms, 90 k-points, bands at 4 k-points): 37 s on 16 vCPUs (AMD EPYC).", "HSE06 single point (8 atoms, 16 k-points): 11 s on 16 vCPUs (AMD EPYC).", "HSE06+SOC single point (8 atoms, 16 k-points): 69 s on 16 vCPUs (AMD EPYC).", "Together these used 31 vCPU-minutes."]}}